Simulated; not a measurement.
{"material": "amorphous SiO₂/largely crystalline HfO₂ with an oxide layer of 75% Ce and 25% Eu", "family": "dipole layers between amorphous silica and largely crystalline hafnia", "design": {"dopant": "Eu", "codopant": "Ce", "share": 75}, "added_cations_1e14_per_cm2": {"Ce": 5.44, "Eu": 1.81}, "method": "Learned potentials made this structure. NEP89 quenched the two films, and PET-MAD relaxed them, and then, with every mass set to 25 u, melted the middle of the stack at 5000 K, held it at 3200 K for 4.5 ps, cooled it to 1400 K in 9 ps and then to 100 K, and relaxed it. r²SCAN in VASP at 420 eV (PAW, Γ point, dipole correction) then relaxed it for up to 12 steps, towards 0.12 eV/Å. Atoms tagged 0 stayed where the potentials put them, and those tagged 2 moved as one body. A threshold shift is the vacuum step of a blank, which is the same stack with a layer of HfO₂, less this stack's. The learned potential is poor for open 4f shells, so it melted Y in place of Eu, and only the DFT relaxation tells the two apart. There Eu is trivalent, with its 4f electrons held in the core, so their levels are left out of the gap. Our DFT code has no PAW file of Eu, Gd or Yb with 4f in the core, so VASP calculated these cells. The undoped ones are our DFT code's.", "check_against_measurements": "This method missed its check: for six elements, differences between mean shifts were 0.32 V off, where 0.25 was allowed and predicting no change gives 0.44. That supports a large change's direction, and not its size. The other quantities are unchecked. No measured shift was compared for Ce. No measured shift was compared for Eu.", "limits": "There is no silicon channel, gate metal or fixed charge, and the layer was put at the interface by hand. The potentials have no explicit long-range electrostatics. PET-MAD's energies favour large dipoles more than r²SCAN's do, so it probably exaggerates differences between layers. The slab's free faces can set its gap. The melt's height is fixed by an assumed volume for each oxide, which the added thickness mostly repeats.", "note": "This is one small glass. Its step scatters from glass to glass by 0.6 to 1.2 V, depending on the layer, so only the mean of many is a prediction. A state's shares are of its weight inside VASP's PAW spheres, and another division would give other shares.", "zero_of_the_shifts": "The blank only adds HfO₂ to HfO₂, which should shift nothing, yet its vacuum step lies 0.26 ± 0.05 V from that of the stack with no layer, for an unknown cause. So the zero of these shifts is unsure by about that much, and those from the blank were mostly more negative than the measured ones.", "threshold_shift_of_all_cells_V": {"mean": -0.483, "standard_error": 0.062, "cells": 123, "mean_from_the_stack_with_no_layer": -0.203}, "r2SCAN": {"vacuum_step_hafnia_less_silica_eV": -1.908, "slab_gap_eV": 1.386, "highest_filled_state_shares": {"O": 0.91, "Si": 0.0, "Hf": 0.01, "Ce": 0.04, "Eu": 0.04}, "lowest_empty_state_shares": {"O": 0.0, "Si": 0.0, "Hf": 0.0, "Ce": 1.0, "Eu": 0.0}, "threshold_shift_V": 0.316, "largest_force_left_eV_per_angstrom": 0.186, "dopants": {"Ce": {"effective_coordination_number": 4.34, "oxygen_bond_angstrom": 2.191, "share_of_its_oxygens_on_Si": 0.41, "share_of_its_oxygens_on_Hf": 0.41}, "Eu": {"effective_coordination_number": 5.2, "oxygen_bond_angstrom": 2.29, "share_of_its_oxygens_on_Si": 0.5, "share_of_its_oxygens_on_Hf": 0.42}}, "Si_O_Si_bridges": 40, "oxygens_on_one_Si": 16, "O_O_bonds": 0}, "structure_from_the_learned_potentials": {"cell_angstrom": [10.5, 10.5, 29.0], "elements": "O O O Si O Si O Si O O O Si Si O Si O Si O O Si O O O Si Si O O O Si Si O Si O Si O Si O Si O Si O O Si O Si O O O O Si O O O O O O O O O O Si O Si O Si O O O O O Si O O O O O Hf O Hf Hf Hf Hf O O O O Hf O O Hf O O Hf O O Hf O O Hf O O O Hf O O O O Hf O Hf Hf O O O Hf O Hf O Hf O Hf O O Hf O O O O O O O O O O Hf Hf O Hf O Hf O O Hf O O O Ce O Ce O Ce Ce O O Ce O O O O Eu O O O O Eu Ce O", "tags": "00010110010111000001011011011100011010101001101101001010110000110101000111112111221121212222221222112111212122122211121211122221211211212212211211111111111111111111111", "positions_angstrom": [[5.747, 2.725, 7.402], [1.735, 3.892, 5.433], [0.318, 4.396, 7.579], [6.063, 3.334, 8.841], [6.294, 5.914, 7.262], [2.704, 4.084, 15.09], [1.158, 3.83, 10.042], [0.259, 4.372, 5.952], [9.318, 0.576, 5.171], [0.802, 7.858, 14.034], [5.131, 6.697, 5.166], [10.372, 6.872, 10.916], [0.687, 4.995, 9.032], [8.801, 10.142, 11.575], [8.843, 1.992, 5.831], [10.344, 5.91, 5.549], [7.461, 5.685, 8.364], [9.013, 8.357, 5.811], [1.593, 8.544, 7.535], [3.997, 2.374, 13.38], [6.5, 4.325, 5.211], [5.794, 9.028, 9.47], [5.311, 8.481, 16.562], [5.953, 2.95, 5.812], [1.761, 7.827, 8.988], [4.621, 6.256, 11.463], [3.918, 0.04, 8.398], [9.916, 5.711, 9.832], [8.167, 9.014, 15.62], [4.382, 8.983, 8.77], [9.634, 3.344, 5.342], [9.035, 6.769, 6.013], [1.346, 0.962, 8.204], [2.204, 1.096, 15.3], [1.874, 2.722, 15.474], [6.416, 5.857, 5.632], [0.535, 8.13, 10.034], [2.049, 9.017, 6.053], [6.063, 2.223, 10.01], [10.226, 0.905, 8.234], [6.909, 6.322, 9.828], [4.352, 7.884, 7.504], [3.193, 3.701, 6.161], [1.765, 6.21, 8.784], [5.675, 5.418, 10.641], [0.735, 9.336, 5.195], [3.122, 8.385, 9.683], [5.07, 4.506, 9.415], [9.304, 1.963, 7.4], [6.466, 2.678, 11.528], [8.743, 6.346, 7.586], [9.842, 10.011, 7.508], [7.584, 9.936, 16.903], [4.4, 3.028, 5.248], [5.94, 0.131, 14.93], [3.531, 5.275, 6.642], [2.831, 2.811, 12.365], [1.005, 0.379, 14.522], [7.236, 1.981, 5.496], [2.794, 10.474, 6.16], [9.833, 9.723, 5.908], [7.792, 6.409, 5.058], [9.197, 1.17, 11.253], [7.97, 2.152, 11.7], [3.943, 6.858, 6.268], [10.475, 1.61, 12.141], [7.516, 4.09, 8.681], [4.216, 5.91, 18.318], [2.828, 7.73, 5.455], [3.059, 2.506, 7.283], [2.815, 0.906, 7.513], [3.544, 1.122, 14.329], [3.948, 8.721, 18.64], [7.564, 7.768, 18.279], [6.248, 8.595, 12.589], [1.943, 4.982, 13.973], [0.508, 5.589, 23.512], [0.49, 8.115, 18.303], [5.434, 8.718, 14.29], [0.675, 1.678, 19.74], [2.26, 8.254, 22.407], [7.507, 5.59, 23.512], [9.253, 5.363, 16.004], [7.709, 10.181, 19.475], [7.509, 6.842, 21.928], [3.8, 2.954, 18.092], [9.258, 8.253, 22.41], [5.775, 2.664, 20.324], [7.506, 4.118, 22.124], [5.755, 3.002, 22.414], [0.507, 9.368, 22.124], [9.256, 4.442, 23.939], [7.509, 0.337, 23.518], [7.506, 1.591, 21.936], [5.489, 0.658, 18.565], [0.508, 0.336, 23.518], [5.762, 9.69, 23.939], [2.258, 4.44, 23.942], [2.357, 4.313, 18.414], [2.317, 2.918, 20.277], [7.51, 9.371, 22.121], [5.804, 7.813, 20.193], [7.665, 6.551, 19.833], [0.071, 0.116, 18.624], [5.753, 1.634, 23.89], [9.48, 4.496, 13.155], [2.256, 6.882, 23.88], [0.549, 6.702, 19.781], [5.758, 6.885, 23.882], [4.006, 5.59, 23.51], [4.018, 6.952, 16.587], [4.004, 4.116, 22.122], [9.256, 9.688, 23.942], [9.259, 1.632, 23.89], [2.057, 9.51, 18.154], [0.662, 5.572, 17.987], [6.004, 9.167, 18.343], [2.255, 1.63, 23.893], [9.164, 9.149, 18.402], [5.755, 4.444, 23.936], [4.041, 1.777, 19.608], [3.565, 8.783, 13.313], [8.713, 10.006, 14.467], [2.256, 2.999, 22.417], [0.507, 6.841, 21.927], [4.008, 6.842, 21.927], [2.26, 9.688, 23.937], [7.322, 5.011, 18.651], [9.26, 6.883, 23.884], [2.44, 0.329, 16.706], [2.13, 8.137, 20.294], [0.507, 1.59, 21.935], [2.457, 0.462, 19.548], [2.373, 7.958, 16.621], [9.256, 3.002, 22.416], [3.834, 7.079, 19.872], [4.005, 1.591, 21.935], [5.76, 8.254, 22.408], [0.704, 3.023, 18.272], [4.01, 0.337, 23.517], [4.012, 9.37, 22.124], [4.498, 6.77, 14.657], [7.398, 1.615, 19.694], [0.508, 4.116, 22.125], [9.422, 5.482, 19.936], [6.469, 4.335, 11.644], [2.948, 6.963, 12.867], [9.628, 1.153, 9.695], [9.153, 4.199, 18.03], [2.299, 5.605, 19.985], [6.432, 1.63, 16.137], [0.882, 3.713, 12.161], [9.17, 7.455, 11.776], [2.775, 5.049, 16.397], [8.006, 5.117, 14.296], [5.423, 2.116, 12.637], [1.127, 6.168, 11.705], [7.295, 7.815, 14.984], [7.772, 2.283, 17.834], [0.493, 6.879, 16.085], [9.239, 2.487, 20.172], [7.219, 3.366, 15.192], [4.166, 3.59, 14.509], [9.278, 8.022, 20.232], [7.357, 8.564, 10.896], [10.404, 9.588, 13.287], [9.492, 8.455, 16.406]]}, "structure_after_r2SCAN": {"cell_angstrom": [10.5, 10.5, 29.0], "elements": "O O O Si O Si O Si O O O Si Si O Si O Si O O Si O O O Si Si O O O Si Si O Si O Si O Si O Si O Si O O Si O Si O O O O Si O O O O O O O O O O Si O Si O Si O O O O O Si O O O O O Hf O Hf Hf Hf Hf O O O O Hf O O Hf O O Hf O O Hf O O Hf O O O Hf O O O O Hf O Hf Hf O O O Hf O Hf O Hf O Hf O O Hf O O O O O O O O O O Hf Hf O Hf O Hf O O Hf O O O Ce O Ce O Ce Ce O O Ce O O O O Eu O O O O Eu Ce O", "tags": "00010110010111000001011011011100011010101001101101001010110000110101000111112111221121212222221222112111212122122211121211122221211211212212211211111111111111111111111", "positions_angstrom": [[5.747, 2.725, 7.402], [1.735, 3.892, 5.433], [0.318, 4.396, 7.579], [6.108, 3.282, 8.841], [6.294, 5.914, 7.262], [3.02, 3.949, 15.045], [1.322, 3.791, 9.97], [0.259, 4.372, 5.952], [9.318, 0.576, 5.171], [1.22, 7.791, 13.872], [5.131, 6.697, 5.166], [10.558, 6.78, 10.972], [0.782, 4.97, 9.008], [8.984, 10.115, 11.602], [8.843, 1.992, 5.831], [10.344, 5.91, 5.549], [7.461, 5.685, 8.364], [9.013, 8.357, 5.811], [1.593, 8.544, 7.535], [4.273, 2.248, 13.329], [6.5, 4.325, 5.211], [5.855, 9.024, 9.437], [5.788, 8.251, 16.443], [5.953, 2.95, 5.812], [1.827, 7.817, 8.975], [4.676, 6.159, 11.454], [3.918, 0.04, 8.398], [10.038, 5.663, 9.869], [8.613, 8.808, 15.512], [4.427, 8.993, 8.757], [9.634, 3.344, 5.342], [9.035, 6.769, 6.013], [1.346, 0.962, 8.204], [2.546, 0.94, 15.244], [2.226, 2.572, 15.462], [6.416, 5.857, 5.632], [0.64, 8.079, 10.084], [2.049, 9.017, 6.053], [6.248, 2.16, 9.992], [10.226, 0.905, 8.234], [6.94, 6.288, 9.834], [4.352, 7.884, 7.504], [3.193, 3.701, 6.161], [1.832, 6.204, 8.737], [5.751, 5.347, 10.645], [0.735, 9.336, 5.195], [3.18, 8.382, 9.68], [5.101, 4.415, 9.462], [9.304, 1.963, 7.4], [6.674, 2.636, 11.493], [8.743, 6.346, 7.586], [9.842, 10.011, 7.508], [8.013, 9.712, 16.79], [4.4, 3.028, 5.248], [6.352, -0.078, 14.81], [3.531, 5.275, 6.642], [3.064, 2.674, 12.36], [1.333, 0.288, 14.423], [7.236, 1.981, 5.496], [2.794, 10.474, 6.16], [9.833, 9.723, 5.908], [7.792, 6.409, 5.058], [9.368, 1.143, 11.278], [8.185, 2.166, 11.723], [3.943, 6.858, 6.268], [10.7, 1.534, 12.102], [7.516, 4.09, 8.681], [4.808, 5.732, 18.214], [2.828, 7.73, 5.455], [3.059, 2.506, 7.283], [2.815, 0.906, 7.513], [3.895, 0.994, 14.298], [4.436, 8.524, 18.524], [8.053, 7.542, 18.143], [6.57, 8.25, 12.521], [2.16, 4.906, 14.05], [1.002, 5.345, 23.351], [0.951, 7.864, 18.155], [5.806, 8.51, 14.227], [1.167, 1.424, 19.618], [2.753, 8.009, 22.246], [8.001, 5.346, 23.351], [9.617, 5.175, 15.929], [8.19, 9.955, 19.334], [8.002, 6.598, 21.768], [4.26, 2.727, 17.96], [9.751, 8.009, 22.249], [6.264, 2.426, 20.18], [7.999, 3.874, 21.963], [6.248, 2.758, 22.253], [1.0, 9.124, 21.964], [9.75, 4.198, 23.778], [8.002, 0.093, 23.357], [7.999, 1.347, 21.776], [5.975, 0.436, 18.445], [1.001, 0.092, 23.358], [6.256, 9.446, 23.779], [2.751, 4.196, 23.781], [2.79, 4.045, 18.314], [2.803, 2.692, 20.139], [8.004, 9.127, 21.96], [6.302, 7.598, 20.059], [8.136, 6.33, 19.69], [0.554, -0.149, 18.547], [6.246, 1.39, 23.73], [9.77, 4.422, 13.075], [2.749, 6.638, 23.719], [1.027, 6.464, 19.633], [6.251, 6.641, 23.721], [4.5, 5.345, 23.349], [4.497, 6.726, 16.498], [4.498, 3.872, 21.961], [9.749, 9.444, 23.782], [9.753, 1.388, 23.73], [2.516, 9.264, 18.056], [1.106, 5.305, 17.871], [6.484, 8.949, 18.216], [2.748, 1.386, 23.732], [9.64, 8.918, 18.281], [6.248, 4.2, 23.775], [4.534, 1.554, 19.465], [3.959, 8.704, 13.392], [9.086, 9.855, 14.379], [2.749, 2.755, 22.256], [1.001, 6.597, 21.766], [4.501, 6.598, 21.766], [2.754, 9.443, 23.776], [7.785, 4.761, 18.553], [9.753, 6.639, 23.723], [2.798, 0.111, 16.609], [2.601, 7.913, 20.134], [1.001, 1.345, 21.774], [2.948, 0.252, 19.4], [2.866, 7.747, 16.526], [9.749, 2.757, 22.255], [4.33, 6.872, 19.727], [4.498, 1.346, 21.774], [6.254, 8.009, 22.247], [1.171, 2.769, 18.17], [4.503, 0.093, 23.357], [4.506, 9.125, 21.963], [4.904, 6.576, 14.56], [7.886, 1.375, 19.569], [1.001, 3.872, 21.964], [9.889, 5.269, 19.786], [6.598, 4.283, 11.617], [3.171, 6.917, 12.901], [9.664, 1.153, 9.7], [9.619, 3.956, 17.912], [2.793, 5.399, 19.815], [6.928, 1.416, 16.011], [1.141, 3.652, 12.098], [9.398, 7.383, 11.877], [3.237, 4.869, 16.366], [8.312, 5.071, 14.27], [5.688, 1.984, 12.593], [1.345, 6.056, 11.684], [7.773, 7.579, 14.88], [8.286, 2.029, 17.712], [0.961, 6.638, 15.935], [9.723, 2.247, 20.037], [7.577, 3.205, 15.093], [4.458, 3.501, 14.4], [9.763, 7.793, 20.092], [7.577, 8.512, 10.764], [10.74, 9.548, 13.119], [9.958, 8.281, 16.273]]}, "run_times": ["melt and quench of 2 cells with the learned potential PET-MAD, 64 runs (167 atoms): 2,068 to 5,262 s each on 4 vCPUs (AMD EPYC, Intel Xeon).", "r²SCAN relaxation in VASP, 128 runs (167 atoms): 1,281 to 13,931 s each on 16 vCPUs (AMD EPYC, Intel Xeon).", "HSE06 single point in VASP, 4 runs (167 atoms): 1,666 to 3,541 s each on 16 vCPUs (AMD EPYC, Intel Xeon)."]}